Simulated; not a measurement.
{"formula": "TbYO2Te", "space_group": "P2_1/m", "property": "relaxed structure and formation energy", "method": {"name": "r²SCAN", "program": "our DFT code", "known_error": "On compounds of trivalent lanthanides with 4f in the core in our tests, it missed measured volumes by 1.5% and five formation enthalpies by 0.1 eV per atom on average. Its competing phases and elements may have used any of our builds. Put on one zero, their energies agreed within 0.13 meV per atom in nine of ten, but about one magnetic run in fifty ended in another state."}, "notes": ["A learned potential took the relaxation's first steps, and DFT finished it. No distortion of lower symmetry was looked for, except any that an order of spins or orbitals brings, so the crystal may be unstable against one.", "The values with spin–orbit coupling rest on a further run, with no atom moved. All the others leave it out.", "The hull is built from a list of measured and predicted phases of these elements, in the same method. Most of those were relaxed by a learned potential and then loosely by DFT, which in a few left the potential's cell as it was.", "A label such as O1 counts that element's sites, in the structure's order.", "Our list of phases has no other structure of this formula, so none was compared.", "Tb is calculated as trivalent, with its 4f electrons held in the core, so their moment and levels are left out. Its PAW file is pslibrary's, regenerated with an added f projector that was set by agreement with VASP.", "Holding 4f in the core leaves false steps in formation energy from one lanthanide to the next. In our tests against measurement, and relative to La₂O₃, the sesquioxides in plain r²SCAN are bound too weakly by 0.4 eV for each Pr, 0.25 for Nd and 0.1 for Sm, and too strongly by up to 0.1 for Tb to Er and 0.2 for Tm. Gd's and Lu's, with 4f in the valence, are 0.15 and 0.2 too weak on that scale. The steps are smaller in alloys. The energy above the hull mostly cancels these steps. A frozen 4f shell overstates the lanthanides' contraction. In our r²SCAN tests against measured cells, insulators' volumes were typically 2% too large with Pr or Nd and 1 to 2% too small with Dy to Tm, against 0.5% too large with Y, La or Lu. Tb's filled 4f level can really lie above the anions' bands, and narrow the gap greatly. Tb₂O₃'s measured optical gap is 3.8 eV (quoted by Gillen et al., arXiv:1208.0503), while in our test HSE06 gave 5.1 with Tb's 4f shell frozen.", "The gap in r²SCAN is usually too narrow, unless a real 4f level lies inside it.", "Its values with spin–orbit coupling are our DFT code's without it, plus the changes that VASP finds in r²SCAN, since our DFT code can't add it with our PAW files that hold 4f electrons in the core."], "values": {"formation_energy_eV_per_atom": -3.279, "energy_above_hull_meV_per_atom": 0, "band_gap_eV": 2.28, "gap_is_direct": false, "least_direct_gap_eV": 2.89, "density_g_per_cm3": 6.61, "volume_Å3_per_atom": 20.46, "magnetic_order_without_4f_moments": "none", "formation_energy_with_spin_orbit_eV_per_atom": -3.269, "band_gap_with_spin_orbit_eV": 2.18, "least_direct_gap_with_spin_orbit_eV": 2.81, "dimensions_of_bonding": 3, "is_polar": false, "nearest_neighbours_Å": {"Y–O": 2.22, "Tb–O": 2.25, "Tb–Te": 3.17}, "neighbours": {"Tb": "4 O (2 at 2.25, 1 at 2.27 and 1 at 2.29 Å) and 3 Te (1 at 3.17 and 2 at 3.35 Å) [1 more Te at 4.03 Å]", "Y": "4 O (1 at 2.22, 1 at 2.24 and 2 at 2.27 Å) and 3 Te (1 at 3.18 and 2 at 3.35 Å)", "O1": "1 Y at 2.22 Å and 3 Tb (2 at 2.25 and 1 at 2.27 Å)", "O2": "3 Y (1 at 2.24 and 2 at 2.27 Å) and 1 Tb at 2.29 Å", "Te": "3 Tb (1 at 3.17 and 2 at 3.35 Å) and 3 Y (1 at 3.18 and 2 at 3.35 Å)"}, "shortest_distances_of_other_pairs_Å": {"Tb–Tb": 3.52, "Tb–Y": 3.54, "Y–Y": 3.55}, "lowest_mixture_of_other_formulas": [{"formula": "Tb2O2Te", "space_group": "I4/mmm", "share_of_atoms": 0.5, "formation_energy_eV_per_atom": -3.285, "structure_is_from": "the Materials Project"}, {"formula": "Y2O2Te", "space_group": "I4/mmm", "share_of_atoms": 0.5, "formation_energy_eV_per_atom": -3.255, "structure_is_from": "the Materials Project"}], "energy_above_that_mixture_meV_per_atom": -9}, "structure": {"cell": {"a": 6.779, "b": 4.066, "c": 7.742, "beta": 106.49}, "sites": [["Tb", "2e", 0.1678, 0.25, 0.4213], ["Y", "2e", 0.1623, 0.25, 0.9113], ["O", "2e", 0.9817, 0.25, 0.6231], ["O", "2e", 0.9936, 0.25, 0.1211], ["Te", "2e", 0.5479, 0.25, 0.2598]], "relaxed_in": "r²SCAN", "before_relaxation": {"source": "a calculated one from the Alexandria database", "space_group": "P2_1/m", "cell": {"a": 6.815, "b": 4.092, "c": 7.785, "beta": 106.45}, "sites": [["Tb", "2e", 0.1678, 0.25, 0.4213], ["Y", "2e", 0.1633, 0.25, 0.9112], ["O", "2e", 0.9807, 0.25, 0.622], ["O", "2e", 0.9941, 0.25, 0.1219], ["Te", "2e", 0.548, 0.25, 0.2591]]}}, "notes_on_the_results": {"notes": ["Through its 4 O and 3 Te, Tb shares a face with 1 Y, edges with 6 Tb and 3 Y, and corners with 6 Y. Through its 4 O and 3 Te, Y shares a face with 1 Tb, edges with 3 Tb and 6 Y, and corners with 6 Tb.", "The formation energy is relative to hcp Tb (taken without spin, though weak 5d moments would lower that metal by about 20 meV per atom in r²SCAN with 4f frozen), hcp Y (ferromagnetic in r²SCAN, unlike the real metal; the moments lower that metal by about 40 meV per Y atom), O₂ molecules and trigonal Te.", "The relaxed crystal is itself among the listed phases, one from Alexandria.", "No moments survive from a start with parallel spins.", "The band gap is indirect, from a point near k = (0.25, 0, −0.11) to a point near k = (0.5, 0.44, −0.5). The least direct gap lies at the zone-boundary point k = (0.5, 0, 0). Here k is in the reciprocal axes of the conventional cell.", "In VASP's r²SCAN, the gap with spin–orbit coupling is 2.18 eV, against 2.28 eV without it."]}, "run_times": {"relaxation_and_ground_state": ["The learned potential PET-OMat, first guess at the structure, which DFT may not use (10 atoms): 7 s on 4 vCPUs (Intel Xeon).", "Our DFT code, r²SCAN single point, 2 runs (10 atoms): 17 s (50 k-points, spin-polarised) and 17 s (200 k-points) on 4 vCPUs (Intel Xeon).", "Our DFT code, r²SCAN relaxation (10 atoms, 50 k-points, 6 steps): 18 s on 4 vCPUs (Intel Xeon).", "Our DFT code, r²SCAN single point with band energies (10 atoms, 50 k-points, bands at 112 k-points): 11 s on 16 vCPUs (Intel Xeon).", "Our DFT code, r²SCAN single point with band energies, 2 runs (10 atoms, 50 k-points): 12 s (bands at 19 k-points) and 16 s (bands at 46 k-points) on 4 vCPUs (Intel Xeon)."]}}